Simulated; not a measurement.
{"formula": "La5Ti5O17", "space_group": "Pnnm", "property": "orbital make-up of the electronic states", "method": {"name": "r²SCAN+U (U = 1.4 eV on Ti), with Löwdin's projections of the states", "program": "our DFT code", "known_error": "In our tests on eleven compounds of Cr to Ni, VASP's U, which acts on other orbitals than our DFT code's, gave the d states 1 to 9 points more of the valence edge, in one made the lowest empty state another band's, and moved the d states' centre up by up to 0.4 eV and the anion's p down by up to 0.6 in the five where those were compared, while another choice of orbitals often changes a share by 10 to 60% of itself."}, "notes": ["Our DFT code projects the states on free atoms' orbitals, made orthogonal by Löwdin's method, and our own script averages over energy, so counts and shares are approximate.", "A shell's centre is the mean energy of the middle 80% of its filled states, over all its element's atoms, and its marks are the means around their 10% and 90% points. Its count includes its share of the bonds, so a formally empty shell has one too.", "What a shell has below the lowest energy that is counted, as in the 2s bands of N, O and F, is left out, so its count can be short.", "Energies are from the Fermi level, and states are counted down to −12 eV. A shell may have gaps between its marks, so its centre is a mean and needn't be a level. Weight in a distant band can pull a mark far out, and the centre too.", "The U lowers the filled states of the shell that it acts on and raises the empty ones, so these figures depend on its size.", "Densities of states are of both spins, and are converged to about 5%, except beside narrow peaks and in dips. Those at the Fermi level are averaged over about 0.1 eV, so beside a steep edge they take in its tail.", "The rest of the states lies in shells that aren't named, such as most elements' outer s, or in no orbital, as between the atoms. Most metals' empty p shells aren't projected on, so their neighbours' counts and shares take in part of that weight.", "The d shell of La is wide enough to take in part of the neighbours' states, so its weight in the filled states and at the Fermi level can be too high.", "The f shell of La is empty in the free atom, so its count is mixed in from other states, and its weight in the filled states and at the Fermi level depends much on the projection.", "The remaining notes are on the crystal's structure and ground state.", "The crystal's relaxation began in space group Pmn2_1 with 54 atoms in the primitive cell, and ended within 0.03 Å of the higher symmetry of space group Pnnm.", "Another structure of this formula, in space group P2_1/c, lies 7 meV per atom below the crystal.", "r²SCAN+U can choose the wrong magnetic order, or give one to a crystal that really has none."], "caution": "The crystal's structure or ground state is in some doubt; see the notes after the results.", "values": {"filled_shells": {"La 5d": {"electrons_per_atom": 1.1, "centre_eV": -6.03, "lower_mark_eV": -7.2, "upper_mark_eV": -4.4}, "La 4f": {"electrons_per_atom": 0.2, "centre_eV": -4.86, "lower_mark_eV": -6.5, "upper_mark_eV": -3.7}, "Ti 3d": {"electrons_per_atom": 1.9, "centre_eV": -6.1, "lower_mark_eV": -7.3, "upper_mark_eV": -2.8}, "O 2p": {"electrons_per_atom": 4.9, "centre_eV": -5.42, "lower_mark_eV": -7.1, "upper_mark_eV": -3.9}}, "states_at_the_fermi_level_per_eV_per_atom": 0.066, "mean_states_per_eV_per_atom_in_ranges_from_the_fermi_level": {"−1.5 to 0 eV": 0.025, "−0.3 to 0 eV": 0.045, "0 to 0.3 eV": 0.18, "0 to 1.5 eV": 0.66}, "shares_at_the_fermi_level_percent": {"Ti 3d": 80, "O 2p": 12, "La 5d": 4, "La 4f": 4, "the rest": 1}, "states_at_the_fermi_level_per_eV_per_atom_of_its_element": {"La 5d": 0.015, "La 4f": 0.013, "Ti 3d": 0.28, "O 2p": 0.012}}, "structure": {"cell": {"a": 5.519, "b": 31.308, "c": 3.958}, "sites": [["La", "2a", 0, 0, 0], ["La", "4g", 0.077, 0.2127, 0], ["La", "4g", 0.4844, 0.0926, 0], ["Ti", "2c", 0, 0.5, 0], ["Ti", "4g", 0.0393, 0.3222, 0], ["Ti", "4g", 0.4967, 0.5918, 0], ["O", "2d", 0, 0.5, 0.5], ["O", "4g", 0.0069, 0.9168, 0], ["O", "4g", 0.1802, 0.7242, 0], ["O", "4g", 0.1926, 0.3792, 0], ["O", "4g", 0.2068, 0.5511, 0], ["O", "4g", 0.2846, 0.6371, 0], ["O", "4g", 0.2943, 0.4656, 0], ["O", "4g", 0.3052, 0.2883, 0], ["O", "4g", 0.4953, 0.8282, 0]], "relaxed_in": "r²SCAN+U (U = 1.4 eV on Ti)", "starting_structure": "a calculated one from the Materials Project"}, "ground_state": {"method": "r²SCAN+U", "program": "our DFT code", "energy_above_hull_meV_per_atom": 9, "magnetic_order": "ferromagnetic", "kind_of_order_is_decided_in_this_method": false}, "notes_on_the_results": {"notes": ["Within 1.5 eV of the Fermi level the density of states, per eV and atom and averaged over about 0.1 eV, is highest (1.12) at +1.30 eV. Unaveraged, it is under 0.002, as in a gap or a very light band, from about −3.41 to −0.91 eV.", "The remaining notes are on the crystal's structure and ground state.", "The magnetic order is undecided, since the lowest states are too close to rank with confidence.", "The electrons with a U may settle in several states, and this is the lowest that a search found in this cell.", "The ground state's Fermi level lies about 0.9 eV above a gap of about 2.6 eV, with 2 electrons between them for every 54 atoms.", "The crystal comes out as a metal with its U, which suits insulators: a U favours moments, and an order of charges or orbitals that would open a gap can be missed."]}, "run_times": {"this_property": ["Our DFT code, r²SCAN+U single point with density of states (54 atoms, 189 k-points, 612-point k-mesh for the density of states, spin-polarised): 38 min on 16 vCPUs (AMD EPYC)."]}}